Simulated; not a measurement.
{"formula": "MgAgZn2", "space_group": "P4mm", "property": "optical response and colour of a metal", "method": {"name": "r²SCAN", "program": "dft", "known_error": "In our tests on 21 metals, its reflectance near 633 nm missed the measured one by 4 percentage points in the median, but by 19 to 28 in copper, TiN and AuAl₂, and in an earlier test by 38 in VN."}, "notes": ["The spectrum is that of independent particles, without local fields or spin–orbit coupling. The free electrons' damping isn't calculated, but taken as 0.1 eV. The transitions between bands are smeared by 0.1 eV, and their lifetimes, which would smooth peaks and dips, are left out.", "A reflectance is a flat surface's at normal incidence, and the colour is that of its mirror reflection in daylight. They and ε are means over polarisations. The film is free-standing and has that mean ε, and the sunlight is AM1.5G. The sphere is far smaller than the wavelength, and a value for a range is a mean over photon energy.", "r²SCAN puts the filled d bands of Ag too high, so any transitions from them begin too low, in a true metal by some tenths of an eV.", "The lowest plasmon is taken as the first energy at which ε₁ rises through zero with an ε₂ under 2, or under 5 if that zero is sharp. The strongest peak of energy loss can lie far higher. Over 8 eV ε₁ often grazes zero, so the plasmon can be many eV wide, and another zero could have counted. Its energy hasn't been tested against measurement."], "structure": {"cell": {"a": 3.157, "c": 6.486}, "sites": [["Mg", "1a", 0, 0, 0], ["Ag", "1b", 0.5, 0.5, 0.2737], ["Zn", "1a", 0, 0, 0.5152], ["Zn", "1b", 0.5, 0.5, 0.7297]], "relaxed_in": "r²SCAN", "starting_structure": "a calculated one from the Alexandria database"}, "values": {"unscreened_plasma_energy_of_free_electrons_eV": 7.31, "least_unscreened_plasma_energy_over_polarisations_eV": 6.55, "polarisation_of_plasmon_and_onset": "across c", "lowest_plasmon_eV": 10.82, "interband_onset_eV": null, "reflectance_percent": {"450 nm": 82, "550 nm": 81, "633 nm": 78, "650 nm": 77}, "permittivity_at_633_nm": {"ε1": -27, "ε2": 33}, "interband_ε2": {"0.5 eV": 50, "0.75 eV": 73, "1 eV": 42, "1.25 eV": 43, "1.5 eV": 47, "2 eV": 31, "3 eV": 7.8, "5 eV": 1.6}, "plasmonic_quality_−ε1/ε2_at_633_nm": 0.83, "colour_CIELAB": {"L*": 92, "a*": -2, "b*": -1, "C*": 2}, "sunlight_absorbed_by_an_opaque_piece_percent": 21, "daylight_through_a_10_nm_film_percent": 12, "width_of_hyperbolic_range_eV": 0.0, "absorption_of_a_small_sphere_in_water_um2_per_um3": {"400 to 700 nm": 6.8, "700 to 1350 nm": 2.6}, "mean_interband_ε2_from_800_to_2500_nm": 52}, "ground_state": {"method": "r²SCAN", "program": "dft", "energy_above_hull_meV_per_atom": 71, "magnetic_order": "none"}, "notes_on_the_results": {"notes": ["The free electrons' plasma energy is 7.31 eV (7.7 across c and 6.5 along c). The plasmon is given for light polarised across c, where the crystal conducts best. With the transitions between bands, the lowest plasmon lies at 10.82 eV, where that polarisation's ε₁ rises through zero and ε₂, with the free electrons' part, is 1.0.", "Up to 8 eV, the mean ε₂ of the transitions between bands has a local peak of 72 at 0.7 eV. For light polarised across c, the ε₂ of the transitions between bands is already over 1 at 0.3 eV, the lowest energy that is looked at, so no onset is given. A clear window, in which it stays under 1 just above the plasmon, is looked for only where the plasmon lies under 5 eV.", "At 633 nm, depending on the polarisation, it reflects 79% across c and 75% along c, a contrast of 4 points.", "The absorption of a small sphere of it in water has no strong, clear peak between 0.5 and 5 eV, but rises to 245 μm² per μm³ by 5 eV. The sphere's plasmon needs ε₁ near −3.5 and a small ε₂.", "The remaining notes are on the crystal's structure and ground state.", "The crystal's relaxation began in space group Pmm2 with 4 atoms in the primitive cell, and ended within 0.03 Å of the higher symmetry of space group P4mm.", "Another structure of this formula, one from OQMD in space group Pmmn, lies 30 meV per atom below the crystal."]}, "run_times": {"this_property": ["r²SCAN single point with independent-particle optics (4 atoms, 900 k-points, 450-point k-mesh for the optics, 49 bands, k·p interpolation between the k-points): 1.7 min on 4 vCPUs (Intel Xeon)."]}}